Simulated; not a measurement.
{"formula": "Ba4AsSe2", "space_group": "Cmcm", "property": "relaxed structure and formation energy", "method": {"name": "r²SCAN+rVV10", "program": "dft", "known_error": "On compounds with a large volume per atom in our tests, it missed measured formation enthalpies by 0.06 eV per atom and volumes by 1.7% on average. Its competing phases and elements may have used any of our builds. Put on one zero, their energies agreed within 0.13 meV per atom in nine of ten, but about one magnetic run in fifty ended in another state."}, "notes": ["A learned potential took the relaxation's first steps, and DFT finished it. No distortion of lower symmetry was looked for, except any that an order of spins or orbitals brings, so the crystal may be unstable against one.", "A label such as Ba1 counts that element's sites, in the structure's order.", "The formation energy is relative to bcc Ba, grey As and trigonal Se.", "Our list of phases has no other structure of this formula, so none was compared.", "r²SCAN+rVV10 can choose the wrong magnetic order, or give one to a crystal that really has none."], "values": {"formation_energy_eV_per_atom": -1.791, "energy_above_hull_meV_per_atom": 68, "cohesive_energy_eV_per_atom": 4.27, "band_gap_eV": 0.11, "gap_is_direct": false, "least_direct_gap_eV": 0.17, "density_g_per_cm3": 4.78, "volume_Å3_per_atom": 38.84, "magnetic_order": "antiferromagnetic", "kind_of_order_is_decided_in_this_method": true, "net_moment_μB_per_formula_unit": 0.0, "dimensions_of_bonding": 3, "is_polar": false, "nearest_neighbours_Å": {"Ba–Se": 3.21, "Ba–As": 3.32}, "neighbours": {"Ba1": "4 Se at 3.23 Å [BaSe₄ square]", "Ba2": "2 Se at 3.28 Å and 2 As at 3.32 Å [BaSe₂As₂, with angles of 89, 108 and 129°]", "Ba3": "3 Se (1 at 3.21 and 2 at 3.33 Å) and 2 As at 3.41 Å [BaSe₃As₂ square pyramid]", "As": "6 Ba (2 at 3.32 and 4 at 3.41 Å)", "Se": "6 Ba at 3.21 to 3.33 Å"}, "shortest_distances_of_other_pairs_Å": {"Ba–Ba": 3.74}, "lowest_mixture_of_other_formulas": [{"formula": "BaSe", "space_group": "Fm-3m", "share_of_atoms": 0.571, "formation_energy_eV_per_atom": -2.395, "structure_is_from": "the Materials Project"}, {"formula": "Ba5As3", "space_group": "P6_3/mcm", "share_of_atoms": 0.381, "formation_energy_eV_per_atom": -1.288, "structure_is_from": "the Materials Project"}, {"formula": "Ba", "share_of_atoms": 0.048}], "energy_above_that_mixture_meV_per_atom": 68}, "structure": {"cell": {"a": 4.645, "b": 15.115, "c": 15.489}, "sites": [["Ba", "4a", 0, 0, 0], ["Ba", "4c", 0, 0.4573, 0.25], ["Ba", "8f", 0, 0.2766, 0.6294], ["As", "4c", 0, 0.1143, 0.25], ["Se", "8f", 0, 0.3643, 0.059]], "relaxed_in": "r²SCAN+rVV10", "before_relaxation": {"source": "a calculated one from the Alexandria database", "space_group": "Cmcm", "cell": {"a": 4.674, "b": 15.322, "c": 15.673}, "sites": [["Ba", "4a", 0, 0, 0], ["Ba", "4c", 0, 0.4601, 0.25], ["Ba", "8f", 0, 0.2774, 0.6271], ["As", "4c", 0, 0.1138, 0.25], ["Se", "8f", 0, 0.3646, 0.0611]]}}, "notes_on_the_results": {"notes": ["The hull is built from a list of measured and predicted phases of these elements, in the same method. Most of those were relaxed by a learned potential and then loosely by DFT, which in a few left the potential's cell as it was. Unlike the crystal, the competing phases and elements weren't searched for opposed orders of spins that no one atom holds, which could lower some of them.", "Through its 4 Se, Ba1 shares edges with 4 Ba, and corners with 12 Ba (Ba–Se–Ba 89 to 177°). Through its 2 As and 2 Se, Ba2 shares edges with 2 Ba, and corners with 16 Ba (Ba–Se/As–Ba 89 to 179°). Through its 2 As and 3 Se, Ba3 shares edges with 7 Ba, and corners with 11 Ba (Ba–Se/As–Ba 89 to 179°).", "Each spin is spread over several atoms or lies between them. The spin density's absolute value adds up to 0.86 μB per formula unit, and the moments within atomic spheres, without their signs, to 0.16. The state that counts as parallel spins has a net moment of 0.98 μB per formula unit.", "The band gap is indirect, from a point near k = (0.11, 1, 0.5) to the zone-boundary point k = (0, 1, 0.5). At their nearest, the two edges' k-points lie 0.15 Å⁻¹ apart. The least direct gap lies at the zone-boundary point k = (0, 1, 0.5). Here k is in the reciprocal axes of the conventional cell."]}, "run_times": {"relaxation_and_ground_state": ["The learned potential PET-MAD, first guess at the structure, which DFT may not use (14 atoms): 11 s on 4 vCPUs (AMD EPYC).", "r²SCAN+rVV10 single point (14 atoms, 24 k-points, spin-polarised): 28 s on 4 vCPUs (AMD EPYC).", "r²SCAN+rVV10 single point, 11 runs (light settings): from 8 s (14 atoms, 80 k-points) to 41 s (28 atoms, 48 k-points, spin-polarised) on 16 vCPUs (AMD EPYC), summing to 3.1 min.", "r²SCAN+rVV10 relaxation, 4 runs (14 atoms): from 18 s (80 k-points, 6 steps) to 44 s (80 k-points, spin-polarised, 6 steps) on 16 vCPUs (AMD EPYC), summing to 2.0 min.", "r²SCAN+rVV10 single point, 25 runs (spin-polarised): from 12 s (14 atoms, 40 k-points, light settings) to 2.6 min (28 atoms, 96 k-points) on 16 vCPUs (Intel Xeon), summing to 25 min.", "r²SCAN+rVV10 relaxation (14 atoms, 192 k-points, spin-polarised, 3 steps): 81 s on 16 vCPUs (Intel Xeon).", "r²SCAN+rVV10 single point with band energies, 2 runs (14 atoms, 192 k-points, spin-polarised): 84 s (bands at 11 k-points) and 1.7 min (bands at 63 k-points) on 16 vCPUs (Intel Xeon).", "Together these used 9.2 vCPU-hours."]}}